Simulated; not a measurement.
{"formula": "Ta12V", "space_group": "R-3m", "property": "optical response and colour of a metal", "method": {"name": "r²SCAN", "program": "dft", "known_error": "In our tests on 21 metals, its reflectance near 633 nm missed the measured one by 4 percentage points in the median, but by 19 to 28 in copper, TiN and AuAl₂, and in an earlier test by 38 in VN."}, "notes": ["The spectrum is that of independent particles, without local fields or spin–orbit coupling. The free electrons' damping isn't calculated, but taken as 0.1 eV. The transitions between bands are smeared by 0.1 eV, and their lifetimes, which would smooth peaks and dips, are left out.", "A reflectance is a flat surface's at normal incidence, and the colour is that of its mirror reflection in daylight. They and ε are means over polarisations. The film is free-standing and has that mean ε, and the sunlight is AM1.5G. The sphere is far smaller than the wavelength, and a value for a range is a mean over photon energy.", "The lowest plasmon is taken as the first energy at which ε₁ rises through zero with an ε₂ under 2, or under 5 if that zero is sharp. The strongest peak of energy loss can lie far higher. Over 8 eV ε₁ often grazes zero, so the plasmon can be many eV wide, and another zero could have counted. Its energy hasn't been tested against measurement."], "structure": {"cell": {"a": 5.397, "c": 28.086}, "sites": [["Ta", "6c", 0, 0, 0.1672], ["Ta", "6c", 0, 0, 0.3519], ["Ta", "6c", 0, 0, 0.455], ["Ta", "18h", 0.1661, 0.8339, 0.7416], ["V", "3a", 0, 0, 0]], "relaxed_in": "r²SCAN", "starting_structure": "a calculated one from the Open Quantum Materials Database"}, "values": {"unscreened_plasma_energy_of_free_electrons_eV": 2.8, "least_unscreened_plasma_energy_over_polarisations_eV": 2.49, "polarisation_of_plasmon_and_onset": "across c", "lowest_plasmon_eV": 21.48, "interband_onset_eV": null, "reflectance_percent": {"450 nm": 57, "550 nm": 60, "633 nm": 61, "650 nm": 61}, "permittivity_at_633_nm": {"ε1": 1.6, "ε2": 34}, "interband_ε2": {"0.5 eV": 76, "0.75 eV": 53, "1 eV": 43, "1.25 eV": 40, "1.5 eV": 41, "2 eV": 33, "3 eV": 19, "5 eV": 10}, "colour_CIELAB": {"L*": 82, "a*": 0, "b*": 3, "C*": 3}, "sunlight_absorbed_by_an_opaque_piece_percent": 39, "daylight_through_a_10_nm_film_percent": 15, "width_of_hyperbolic_range_eV": 0.0, "absorption_of_a_small_sphere_in_water_um2_per_um3": {"400 to 700 nm": 11, "700 to 1350 nm": 3.3}, "mean_interband_ε2_from_800_to_2500_nm": 47}, "ground_state": {"method": "r²SCAN", "program": "dft", "energy_above_hull_meV_per_atom": 101, "magnetic_order": "none"}, "notes_on_the_results": {"notes": ["The free electrons' plasma energy is 2.80 eV (2.9 across c and 2.5 along c). The plasmon is given for light polarised across c, where the crystal conducts best. That polarisation's ε₁ first rises through zero at 0.66 eV, but with an ε₂ of 53 that is too damped to count as a plasmon. The lowest zero that is sharp, or has little loss, is the plasmon at 21.48 eV.", "For light polarised across c, the ε₂ of the transitions between bands is already over 1 at 0.3 eV, the lowest energy that is looked at, so no onset is given. A clear window, in which it stays under 1 just above the plasmon, is looked for only where the plasmon lies under 5 eV.", "The absorption of a small sphere of it in water has no strong, clear peak between 0.5 and 5 eV, but rises to 46 μm² per μm³ by 5 eV. The sphere's plasmon needs ε₁ near −3.5 and a small ε₂.", "From 4.61 eV to 6.01 eV, ε₁ is negative for one polarisation and positive for another, and that is the widest of several such stretches. But to count as hyperbolic it has to be larger in size than ε₂ in both, and no such range is 0.05 eV wide. Within that stretch it comes nearest at 5.00 eV, where ε is 1.3 + 11i across c and −2.5 + 9.7i along c."]}, "run_times": {"this_property": ["r²SCAN single point with independent-particle optics (13 atoms, 256 k-points, 221 bands, k·p interpolation between the k-points): 2.9 min on 4 vCPUs (Intel Xeon)."]}}